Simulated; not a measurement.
{"formula": "Ce2SnO2", "space_group": "I4/mmm", "property": "Mössbauer parameters", "of": {"nucleus": "119Sn"}, "method": {"name": "r²SCAN", "program": "dft", "known_error": "In our tests its isomer shifts missed 27 measured ones by 0.12 mm/s on average, and its splittings were typically a quarter off, and too large for tin(II)."}, "notes": ["The parameters are for atoms at rest. Velocities are for the γ ray of 23.87 keV. The splitting has the sign of eQVzz, for the excited level's tabulated quadrupole moment Q of −132 mb (Stone, IAEA, INDC(NDS)-0833, 2021).", "The hyperfine field rests on the calculated magnetic order, leaves out its orbital and dipolar parts, and isn't given as a value. At Sb in Pd₂MnSb it was 15% too large (Phys. Rev. C 13, OSTI 7362589).", "The isomer shift is against CaSnO₃ or SnO₂, from the density at the nucleus by a straight line that is fitted to the measured shifts of 27 sites. How well it ranks similar crystals hasn't been tested.", "Spin–orbit coupling is left out, which can move the gradients at and beside Ce and Sn. In our tests it moved some heavy elements' by next to nothing, and Bi's in Bi₂Se₃ by over half.", "The gradients are those of the magnetic state, whose order, uneven filling of the orbitals or slight distortion can give a site a gradient or an asymmetry that the structure's symmetry forbids.", "The remaining notes are on the crystal's structure and ground state.", "r²SCAN leaves the 4f electron of trivalent Ce at the Fermi level, which can make an insulator a metal. A partly filled 4f shell has several states in r²SCAN, and a calculation can end in one that is up to 0.1 eV per atom above the lowest.", "Without a U, r²SCAN can turn an insulating oxide or halide with moments into a metal.", "r²SCAN can give a metal moments that are too large, or that the real one lacks, and can choose the wrong order."], "structure": {"cell": {"a": 3.964, "c": 13.681}, "sites": [["Ce", "4e", 0, 0, 0.3387], ["Sn", "2a", 0, 0, 0], ["O", "4d", 0, 0.5, 0.25]], "relaxed_in": "r²SCAN", "starting_structure": "a calculated one, made by putting other elements into a structure from the Materials Project or the Crystallography Open Database and relaxing it with the learned potential PET-OMat"}, "values": {"sites": {"Sn": {"isomer_shift_mm_per_s": 2.16, "quadrupole_splitting_mm_per_s": 2.06, "Vzz_1e21_V_per_m2": -24.8, "asymmetry": 0, "Vzz_axis": "along c", "contact_hyperfine_field_T": null}}}, "ground_state": {"method": "r²SCAN", "program": "dft", "energy_above_hull_meV_per_atom": 0, "magnetic_order": "antiferromagnetic"}, "notes_on_the_results": {"notes": ["At Sn the calculation gives a contact hyperfine field of zero.", "By Löwdin's projections, Sn's valence shell holds 1.53 s and 3.01 p electrons, of which the p orbital along the axis of Vzz holds 1.18 electrons, and the two across it 0.92 each on average. These counts move charge from anions to cations, so they compare only between sites with like neighbours, and to about 0.03 electron. In our tests such counts followed large changes of a gradient, but not always those of about 10%. In a few test crystals an s electron was worth about +3.6 mm/s of shift, and a p electron −0.4."]}, "run_times": {"this_property": ["r²SCAN single point with electric field gradients (5 atoms, 3,888 k-points, spin-polarised): 2.7 min on 16 vCPUs (Intel Xeon).", "r²SCAN single point with electric field gradients (5 atoms, 1,728 k-points, spin-polarised): 7.1 min on 4 vCPUs (Intel Xeon).", "r²SCAN single point (5 atoms, 800 k-points, spin-polarised): 3.6 min on 4 vCPUs (Intel Xeon).", "Together these used 87 vCPU-minutes."]}}